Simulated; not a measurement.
{"formula": "SrCaZnN2", "space_group": "I4mm", "property": "Seebeck coefficient against doping and temperature", "of": {"carriers": "holes"}, "method": {"name": "Boltzmann equation at a constant relaxation time, on r²SCAN's bands with spin–orbit coupling", "program": "The DFT code and BoltzTraP2 26.3.1", "known_error": "In our only tests with gaps over 1 eV in r²SCAN, on three oxides and TiCoSb, whose gaps reach 2.2 eV, it fell short of all 14 measured coefficients, typically by a third."}, "notes": ["BoltzTraP2 interpolated the bands from 286 k-points that symmetry leaves distinct, and misses further points near the edges by about 1 meV.", "Each mass is that of one parabolic band with as many holes and the same conductivity or Seebeck coefficient. Those are of the holes alone, and count the undoped crystal's own among them.", "While one sign of carrier conducts, the coefficient depends on how the relaxation time changes with energy, and not on its length. The second set of values has scattering in proportion to the density of states, which in doped crystals missed measurements by more, nearly always falling short, and sometimes had the wrong sign.", "The highest power factor is sought among the dopings of 10¹⁷ to 10²¹ per cm³ that give the coefficient the carriers' own sign, and leave the Fermi level within 0.5 eV of the gap.", "Doping only moves the Fermi level in the static crystal's bands, which is crude at 10²¹ per cm³. Phonon drag and polarons are left out, and whether the crystal can be so doped or so heated isn't calculated.", "The remaining notes are on the crystal's structure and ground state.", "The gap in r²SCAN is typically 20 to 30% too narrow, by our tests."], "caution": "Some of these results are doubtful; see the notes after them.", "structure": {"cell": {"a": 3.733, "c": 12.611}, "sites": [["Sr", "2a", 0, 0, 0], ["Ca", "2a", 0, 0, 0.322], ["Zn", "2a", 0, 0, 0.658], ["N", "2a", 0, 0, 0.5134], ["N", "2a", 0, 0, 0.802]], "relaxed_in": "r²SCAN", "starting_structure": "a calculated one from the Open Quantum Materials Database"}, "values": {"net_doping_per_cm3": [1e+18, 1e+19, 1e+20, 1e+21], "seebeck_coefficient_microvolt_per_K": {"300 K": [613, 416, 228, 71], "600 K": [700, 502, 306, 120], "900 K": [580, 543, 347, 156]}, "seebeck_coefficient_with_scattering_by_density_of_states_microvolt_per_K": {"300 K": [532, 337, 168, 58], "600 K": [652, 454, 263, 97], "900 K": [568, 503, 309, 124]}, "seebeck_coefficient_by_axis_microvolt_per_K": {"a": {"300 K": [613, 416, 229, 71], "600 K": [700, 502, 306, 120], "900 K": [618, 543, 347, 155]}, "c": {"300 K": [580, 384, 200, 67], "600 K": [687, 489, 296, 136], "900 K": [-370, 530, 370, 201]}}, "conductivity_over_relaxation_time_1e18_per_ohm_m_s": {"300 K": [0.024, 0.24, 2.4, 23], "600 K": [0.023, 0.23, 2.3, 22], "900 K": [0.026, 0.22, 2.1, 20]}, "conductivity_over_relaxation_time_by_axis_1e18_per_ohm_m_s": {"a": {"300 K": [0.035, 0.35, 3.5, 34], "600 K": [0.034, 0.34, 3.3, 32], "900 K": [0.038, 0.32, 3.2, 30]}, "c": {"300 K": [0.0014, 0.014, 0.12, 0.86], "600 K": [0.0011, 0.011, 0.1, 0.9], "900 K": [0.003, 0.01, 0.1, 0.98]}}, "undoped_seebeck_coefficient_microvolt_per_K": {"600 K": 5, "900 K": -4}, "undoped_seebeck_coefficient_with_scattering_by_density_of_states_microvolt_per_K": {"600 K": -125, "900 K": 76}, "undoped_seebeck_coefficient_by_axis_microvolt_per_K": {"a": {"600 K": 148, "900 K": 129}, "c": {"600 K": -1053, "900 K": -833}}, "undoped_conductivity_over_relaxation_time_1e18_per_ohm_m_s": {"600 K": 0.00018, "900 K": 0.015}, "undoped_conductivity_over_relaxation_time_by_axis_1e18_per_ohm_m_s": {"a": {"600 K": 0.00024, "900 K": 0.019}, "c": {"600 K": 6.6e-05, "900 K": 0.0062}}, "undoped_carriers_of_each_sign_per_cm3": {"600 K": 4200000000000000.0, "900 K": 3.6e+17}, "fermi_level_below_the_valence_band_top_eV": {"300 K": [-0.11, -0.05, 0.02, 0.14], "600 K": [-0.29, -0.17, -0.04, 0.13], "900 K": [-0.47, -0.3, -0.12, 0.1]}, "conductivity_mass_in_electron_masses": {"300 K": [1.2, 1.2, 1.2, 1.2], "600 K": [1.2, 1.2, 1.2, 1.3], "900 K": [1.3, 1.3, 1.3, 1.4]}, "seebeck_mass_in_electron_masses": {"300 K": [2.5, 2.5, 2.6, 2.4], "600 K": [2.5, 2.5, 2.5, 2.3], "900 K": [2.3, 2.3, 2.3, 2.1]}, "highest_power_factor_over_relaxation_time_1e10_W_per_m_K2_s": {"300 K": 15, "600 K": 34, "900 K": 49}, "doping_at_that_power_factor_per_cm3": {"300 K": 4e+20, "600 K": 6e+20, "900 K": 9e+20}, "seebeck_coefficient_at_that_power_factor_microvolt_per_K": {"300 K": 137, "600 K": 161, "900 K": 168}, "gap_of_these_bands_eV": 1.14}, "ground_state": {"method": "r²SCAN", "program": "dft", "energy_above_hull_meV_per_atom": 33, "magnetic_order": "none"}, "notes_on_the_results": {"notes": ["The undoped crystal's own electrons and holes change the coefficient by 10 μV/K or more up to 10¹⁸ per cm³ at 900 K, and the second set's often at heavier doping and lower temperature too. Those values hang on the gap, and on giving electrons and holes the same relaxation time. r²SCAN usually makes a gap too narrow. HSE06 gives these bands a gap of 1.68 eV.", "The bands have a gap of 1.14 eV, against a gap of 1.16 eV without spin–orbit coupling.", "Within 0.3 eV of their top, the valence bands have maxima at the zone-boundary point k = (0, 0, 1) (one valley) and at the zone-boundary point k = (0, 0, 1) (one valley, 0.04 eV lower). Here k is in the reciprocal axes of the conventional cell. Valleys with a barrier of under 15 meV between them count as one.", "The undoped values hang on the gap, and the coefficient above all on the assumption that electrons and holes have the same relaxation time. At 600 and 900 K the two sets disagree even in its sign, so the bands alone don't settle it. At 600 K they hold only for a perfect crystal, since a real one's defects can outnumber so few carriers. At 600 K the coefficient can be tens of μV/K off, since the sums count no state over 18 kT from the Fermi level. At 300 K the gap is too wide for the sums to give them.", "The values without an axis are for grains of all orientations side by side. It can conduct under 5% as well along c as it does at best, so the coefficient there is of little use, and a few carriers of the other sign can set it."]}, "run_times": {"this_property": ["r²SCAN+SOC single point with band energies (5 atoms, 100 k-points, bands at 48 k-points): 26 s on 4 vCPUs (Intel Xeon).", "r²SCAN+SOC single point with band energies, 2 runs (5 atoms, 100 k-points): 6 s (bands at 173 k-points) and 21 s (bands at 101 k-points) on 16 vCPUs.", "BoltzTraP2, band interpolation and Boltzmann transport (5 atoms, 12 bands, 286 irreducible k-points): 8 s on 4 vCPUs (AMD EPYC).", "BoltzTraP2, band interpolation and search for valleys (5 atoms, 12 bands, 286 irreducible k-points): 5 s on 4 vCPUs (AMD EPYC).", "Together these used 9.8 vCPU-minutes."]}}